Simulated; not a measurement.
{"formula": "Ba2Pd3Zn5", "space_group": "Ibam", "property": "optical response and colour of a metal", "method": {"name": "r²SCAN", "program": "dft", "known_error": "In our tests on 21 metals, its reflectance near 633 nm missed the measured one by 4 percentage points in the median, but by 19 to 28 in copper, TiN and AuAl₂, and in an earlier test by 38 in VN."}, "notes": ["The spectrum is that of independent particles, without local fields or spin–orbit coupling. The free electrons' damping isn't calculated, but taken as 0.1 eV. The transitions between bands are smeared by 0.1 eV, and their lifetimes, which would smooth peaks and dips, are left out.", "A reflectance is a flat surface's at normal incidence, and the colour is that of its mirror reflection in daylight. They and ε are means over polarisations. The film is free-standing and has that mean ε, and the sunlight is AM1.5G. The sphere is far smaller than the wavelength, and a value for a range is a mean over photon energy.", "The lowest plasmon is taken as the first energy at which ε₁ rises through zero with an ε₂ under 2, or under 5 if that zero is sharp. The strongest peak of energy loss can lie far higher. Over 8 eV ε₁ often grazes zero, so the plasmon can be many eV wide, and another zero could have counted. Its energy hasn't been tested against measurement."], "values": {"unscreened_plasma_energy_of_free_electrons_eV": 3.77, "least_unscreened_plasma_energy_over_polarisations_eV": 3.48, "polarisation_of_plasmon_and_onset": "along b", "lowest_plasmon_eV": 9.99, "interband_onset_eV": null, "reflectance_percent": {"450 nm": 56, "550 nm": 65, "633 nm": 67, "650 nm": 67}, "permittivity_at_633_nm": {"ε1": -11, "ε2": 16}, "interband_ε2": {"0.5 eV": 66, "0.75 eV": 43, "1 eV": 32, "1.25 eV": 25, "1.5 eV": 25, "2 eV": 15, "3 eV": 7.2, "5 eV": 3.5}, "plasmonic_quality_−ε1/ε2_at_633_nm": 0.69, "colour_CIELAB": {"L*": 84, "a*": -2, "b*": 8, "C*": 8}, "sunlight_absorbed_by_an_opaque_piece_percent": 34, "daylight_through_a_10_nm_film_percent": 32, "width_of_hyperbolic_range_eV": 0.0, "absorption_of_a_small_sphere_in_water_um2_per_um3": {"400 to 700 nm": 26, "700 to 1350 nm": 5.0}, "mean_interband_ε2_from_800_to_2500_nm": 35}, "structure": {"cell": {"a": 10.381, "b": 12.837, "c": 6.387}, "sites": [["Ba", "8j", 0.2376, 0.1239, 0], ["Pd", "4a", 0, 0, 0.25], ["Pd", "8j", 0.1327, 0.3814, 0], ["Zn", "4b", 0.5, 0, 0.25], ["Zn", "8g", 0, 0.2674, 0.25], ["Zn", "8j", 0.1133, 0.8718, 0]], "relaxed_in": "r²SCAN", "starting_structure": "a calculated one from the Alexandria database"}, "ground_state": {"method": "r²SCAN", "program": "dft", "energy_above_hull_meV_per_atom": 45, "magnetic_order": "none"}, "notes_on_the_results": {"notes": ["The free electrons' plasma energy is 3.77 eV (3.5 along a, 4.0 along b and 3.8 along c). The plasmon is given for light polarised along b, where the crystal conducts best. That polarisation's ε₁ first rises through zero at 6.65 eV, but with an ε₂ of 2.3 that is too damped to count as a plasmon. With such a loss a zero counts only if its width is under a fifth of its energy, and this one's width is 3.24 eV. The lowest zero that is sharp, or has little loss, is the plasmon at 9.99 eV.", "For light polarised along b, the ε₂ of the transitions between bands is already over 1 at 0.3 eV, the lowest energy that is looked at, so no onset is given. A clear window, in which it stays under 1 just above the plasmon, is looked for only where the plasmon lies under 5 eV.", "The absorption of a small sphere of it in water has no strong, clear peak between 0.5 and 5 eV, but rises to 118 μm² per μm³ by 5 eV. The sphere's plasmon needs ε₁ near −3.5 and a small ε₂.", "From 6.14 eV to 6.65 eV, ε₁ is negative for one polarisation and positive for another, and that is the widest of several such stretches. But to count as hyperbolic it has to be larger in size than ε₂ in both, and no such range is 0.05 eV wide. Within that stretch it comes nearest at 6.40 eV, where ε is 0.29 + 2.5i along a, −0.21 + 2.5i along b and 0.01 + 2.6i along c."]}, "run_times": {"this_property": ["r²SCAN single point with independent-particle optics (20 atoms, 192 k-points, 96-point k-mesh for the optics, 307 bands, k·p interpolation between the k-points): 56 s on 16 vCPUs (AMD EPYC)."]}}